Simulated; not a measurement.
{"formula": "C13H13F3O2", "space_group": "P-1", "property": "Bader charges", "method": {"name": "r²SCAN+rVV10, with Bader's analysis of the density", "program": "our DFT code", "known_error": "In our tests on over 100 crystals, our DFT code's and VASP's mean charges of an element differed by 0.01 e in the median, and by about 0.3 e at most, in perchlorates, where our DFT code's match a calculation with all the electrons."}, "notes": ["Sites are numbered by element in the order of the structure's list, and are given only where an element's atoms differ by 0.05 e or more.", "A Bader charge is not an oxidation state: in a salt it's usually smaller, and in an alloy it also counts how the atoms share the space.", "Our own script averages the atoms' charges, and gives any maximum of the density on a bond between two like atoms of a non-metal or metalloid to those atoms.", "The remaining notes are on the crystal's structure and ground state.", "In a crystal of molecules, the gap in r²SCAN+rVV10 was typically 35 to 45% narrower than by G₀W₀ in our tests."], "values": {"mean_charges_e": {"C": 0.25, "H": 0.09, "O": -1.2, "F": -0.68}, "charges_of_unlike_sites_e": {"C1": -0.03, "C2": -0.05, "C3": -0.03, "C4": -0.02, "C5": 1.02, "C6": -0.03, "C7": -0.05, "C8": 0.06, "C9": -0.04, "C10": 0.01, "C11": -0.06, "C12": 1.83, "C13": 0.61, "H1": 0.05, "H2": 0.03, "H3": 0.06, "H4": 0.05, "H5": 0.09, "H6": 0.06, "H7": 0.03, "H8": 0.63, "H9": 0.06, "H10": 0.04, "H11": 0.04, "H12": 0.06, "H13": 0.03}, "mean_basin_volumes_Å3": {"C": 8.7, "H": 6.1, "O": 16.2, "F": 15.1}}, "structure": {"cell": {"a": 5.453, "b": 10.706, "c": 10.734, "alpha": 62.63, "beta": 89, "gamma": 82.02}, "sites": [["C", "2i", 0.0009, 0.196, 0.3288], ["C", "2i", 0.0439, 0.6582, 0.7174], ["C", "2i", 0.111, 0.3359, 0.9087], ["C", "2i", 0.1714, 0.8709, 0.703], ["C", "2i", 0.1768, 0.1833, 0.94], ["C", "2i", 0.262, 0.5769, 0.795], ["C", "2i", 0.262, 0.1565, 0.8189], ["C", "2i", 0.3238, 0.4204, 0.8371], ["C", "2i", 0.3887, 0.791, 0.7811], ["C", "2i", 0.3983, 0.3984, 0.7095], ["C", "2i", 0.4331, 0.6452, 0.8262], ["C", "2i", 0.444, 0.7763, 0.3771], ["C", "2i", 0.4761, 0.2408, 0.7526], ["H", "2i", 0.0544, 0.6212, 0.163], ["H", "2i", 0.0918, 0.3917, 0.3096], ["H", "2i", 0.0635, 0.3411, 1.0056], ["H", "2i", 0.1346, 0.9845, 0.6675], ["H", "2i", 0.1055, 0.1932, 0.7421], ["H", "2i", 0.1709, 0.1346, 0.3895], ["H", "2i", 0.2435, 0.4414, 0.6309], ["H", "2i", 0.2724, 0.9125, 0.1131], ["H", "2i", 0.3192, 0.0427, 0.8559], ["H", "2i", 0.3955, 0.4168, 0.1145], ["H", "2i", 0.4843, 0.3771, 0.9119], ["H", "2i", 0.5252, 0.8416, 0.8064], ["H", "2i", 0.4475, 0.5439, 0.3392], ["O", "2i", 0.1684, 0.0862, 0.0582], ["O", "2i", 0.3181, 0.8084, 0.1512], ["F", "2i", 0.2492, 0.7081, 0.4332], ["F", "2i", 0.3723, 0.277, 0.5217], ["F", "2i", 0.3751, 0.9131, 0.3461]], "relaxed_in": "r²SCAN+rVV10", "starting_structure": "a measured one from the Crystallography Open Database"}, "ground_state": {"method": "r²SCAN+rVV10", "program": "our DFT code", "energy_above_hull_meV_per_atom": 194, "magnetic_order": "none"}, "notes_on_the_results": {"notes": ["The remaining notes are on the crystal's structure and ground state.", "Its volume ends 10% smaller than in the measured structure from which it began. The calculation leaves out thermal and zero-point expansion."]}, "run_times": {"this_property": ["Our DFT code, r²SCAN+rVV10 single point with Bader charges (62 atoms, 90 k-points): 45 s on 16 vCPUs (AMD EPYC)."]}}